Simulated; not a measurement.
{"series": "A dangling bond takes a halogen from a molecule (the etchant: CCl₄; the atom's end groups: none; the atom's bonds to the solid: 3)", "what_changes": "the surface and its site", "about": "These values are gathered from the members' own records, and the series may have further members that aren't given here. A pair of members is compared in the methods that have both. The methods disagree on it if two put it in opposite orders, each by more than any stated margin, and it's otherwise too close to tell if one is within that margin. Signs are counted likewise. A percentage is null where the mean size is within the margin. Agreement between methods doesn't show that they're right.", "quantities": [{"quantity": "the barrier from the lowest earlier minimum on the surface to the saddle, in eV", "methods_and_checks": ["Plane-wave PAW DFT on slabs in VASP 6.6.1, with no zero-point terms. A learned potential proposed the structures, r²SCAN+rVV10 converged them, and any other method is a single point on those. For five abstractions of H from silanes and germane by H or Br atoms in the gas, whose measured activation energies are 0.03 to 0.22 eV, r²SCAN+rVV10 and HSE06-D3(BJ) gave no barrier, and CCSD(T) on r²SCAN+rVV10's paths was 67% too low, so all missed our mark. These checks, and any counts of repeated searches, are from calculations in our DFT code, another code. The quickest 26 of 28 steps that were searched afresh in both codes had the same sort of outcome, though in one a search found only a part of the path. Their r²SCAN+rVV10 barriers and other energies differed by a mean 0.018 eV (under 2%), and by at most 0.05 eV but for two reaction energies (0.13 and 0.28 eV), whose searches probably found different products. The other 2 weren't compared. RPBE has no dispersion term, so can put a state that dispersion binds, as it does a large adsorbed molecule, far too high. The methods' agreement is therefore also counted without it. A value “on a cluster” is a hybrid's on the slab, corrected to the named method on a cluster that is cut from it, and so isn't independent of that hybrid's."], "members": [{"member": "4H-SiC(0001), with one H on each top Si atom; site 1; (*C)₃Si", "note": "A path with no barrier was found."}, {"member": "Ge(100)-(2×1), with one H on each dimer atom; site 1; (*Ge)₂(*GeH)Ge", "note": "Its own record lists a doubt. It counts from an adsorbed form off the path, and 0.07 eV of it in r²SCAN+rVV10 is only the rise from there to the path's start.", "r²SCAN+rVV10": 0.07, "HSE06-D3(BJ)": 0.18, "rev-vdW-DF2": 0.06, "RPBE": -0.13}, {"member": "Ge(110), with one H on each top Ge atom; site 1; (*Ge)(*GeH)₂Ge", "note": "Its own record lists a doubt.", "r²SCAN+rVV10": 0.0, "HSE06-D3(BJ)": 0.05, "rev-vdW-DF2": 0.0, "RPBE": 0.05, "ωB97M-V on a cluster": 0.12}, {"member": "Ge(111), with one H on each top Ge atom; site 1; (*Ge)₃Ge", "note": "Its own record lists a doubt. It counts from an adsorbed form off the path, and 0.06 eV of it in r²SCAN+rVV10 is only the rise from there to the path's start.", "r²SCAN+rVV10": 0.08, "HSE06-D3(BJ)": 0.2, "rev-vdW-DF2": 0.06, "RPBE": -0.05}, {"member": "Si(100)-(2×1), with one Cl on each dimer atom; site 1; (*Si)₂(*SiCl)Si", "note": "A path with no barrier was found."}, {"member": "Si(100)-(2×1), with one H on each dimer atom; site 1; (*Si)₂(*SiH)Si", "note": "A path with no barrier was found."}, {"member": "Si(110), with one H on each top Si atom; site 1; (*Si)(*SiH)₂Si", "note": "A path with no barrier was found."}, {"member": "Si(111), with one H on each top Si atom; site 1; (*Si)₃Si", "note": "A path with no barrier was found."}, {"member": "Si₀.₅Ge₀.₅(100)-(2×1), with one H on each dimer atom; site 1; (*Ge)₂(*SiH)Ge", "note": "Its own record lists a doubt. It counts from an adsorbed form off the path, and 0.05 eV of it in r²SCAN+rVV10 is only the rise from there to the path's start.", "r²SCAN+rVV10": 0.06, "HSE06-D3(BJ)": 0.18, "rev-vdW-DF2": 0.04, "RPBE": -0.15}], "agreement": {"margin": 0.03, "all methods but RPBE and ωB97M-V on a cluster": {"on_each_member's_sign": {"agree": 3, "disagree": 0, "too_close_to_tell": 1}, "on_each_pair's_order": {"agree": 3, "disagree": 0, "too_close_to_tell": 3}}, "all methods": {"on_each_member's_sign": {"agree": 0, "disagree": 3, "too_close_to_tell": 1}, "on_each_pair's_order": {"agree": 0, "disagree": 3, "too_close_to_tell": 3}}, "HSE06-D3(BJ) against r²SCAN+rVV10": {"on_each_member's_sign": {"agree": 3, "disagree": 0, "too_close_to_tell": 1}, "on_each_pair's_order": {"agree": 3, "disagree": 0, "too_close_to_tell": 3}, "mean_difference": 0.1, "mean_absolute_difference_as_percent_of_the_mean_size": 190.5, "mean_absolute_difference_in_changes_between_members_as_percent_of_their_mean_size": 88.0}, "rev-vdW-DF2 against r²SCAN+rVV10": {"on_each_member's_sign": {"agree": 3, "disagree": 0, "too_close_to_tell": 1}, "on_each_pair's_order": {"agree": 3, "disagree": 0, "too_close_to_tell": 3}, "mean_difference": -0.0125, "mean_absolute_difference_as_percent_of_the_mean_size": 23.8, "mean_absolute_difference_in_changes_between_members_as_percent_of_their_mean_size": 28.0}, "RPBE against r²SCAN+rVV10": {"on_each_member's_sign": {"agree": 0, "disagree": 3, "too_close_to_tell": 1}, "on_each_pair's_order": {"agree": 0, "disagree": 3, "too_close_to_tell": 3}, "mean_difference": -0.122, "mean_absolute_difference_as_percent_of_the_mean_size": 281.0, "mean_absolute_difference_in_changes_between_members_as_percent_of_their_mean_size": 340.0}}}, {"quantity": "the largest rise on the whole way from the reactants to the products, any desorption included, in eV", "methods_and_checks": ["Plane-wave PAW DFT on slabs in VASP 6.6.1, with no zero-point terms. A learned potential proposed the structures, r²SCAN+rVV10 converged them, and any other method is a single point on those. For five abstractions of H from silanes and germane by H or Br atoms in the gas, whose measured activation energies are 0.03 to 0.22 eV, r²SCAN+rVV10 and HSE06-D3(BJ) gave no barrier, and CCSD(T) on r²SCAN+rVV10's paths was 67% too low, so all missed our mark. These checks, and any counts of repeated searches, are from calculations in our DFT code, another code. The quickest 26 of 28 steps that were searched afresh in both codes had the same sort of outcome, though in one a search found only a part of the path. Their r²SCAN+rVV10 barriers and other energies differed by a mean 0.018 eV (under 2%), and by at most 0.05 eV but for two reaction energies (0.13 and 0.28 eV), whose searches probably found different products. The other 2 weren't compared. RPBE has no dispersion term, so can put a state that dispersion binds, as it does a large adsorbed molecule, far too high. The methods' agreement is therefore also counted without it. A value “on a cluster” is a hybrid's on the slab, corrected to the named method on a cluster that is cut from it, and so isn't independent of that hybrid's."], "members": [{"member": "4H-SiC(0001), with one H on each top Si atom; site 1; (*C)₃Si", "note": "No saddle was found. Its own record lists a doubt.", "r²SCAN+rVV10": 0.27, "CCSD(T) on a cluster": 0.35, "HSE06-D3(BJ)": 0.36, "rev-vdW-DF2": 0.27, "RPBE": 0.0, "ωB97M-V on a cluster": 0.35}, {"member": "Ge(100)-(2×1), with one H on each dimer atom; site 1; (*Ge)₂(*GeH)Ge", "note": "Its own record lists a doubt.", "r²SCAN+rVV10": 0.23, "HSE06-D3(BJ)": 0.28, "rev-vdW-DF2": 0.23, "RPBE": 0.32}, {"member": "Ge(110), with one H on each top Ge atom; site 1; (*Ge)(*GeH)₂Ge", "note": "Its own record lists a doubt.", "r²SCAN+rVV10": 0.26, "HSE06-D3(BJ)": 0.3, "rev-vdW-DF2": 0.27, "RPBE": 0.23, "ωB97M-V on a cluster": 0.29}, {"member": "Ge(111), with one H on each top Ge atom; site 1; (*Ge)₃Ge", "note": "Its own record lists a doubt.", "r²SCAN+rVV10": 0.27, "HSE06-D3(BJ)": 0.34, "rev-vdW-DF2": 0.28, "RPBE": 0.24}, {"member": "Si(100)-(2×1), with one Cl on each dimer atom; site 1; (*Si)₂(*SiCl)Si", "note": "No saddle was found. Its own record lists a doubt.", "r²SCAN+rVV10": 0.25, "HSE06-D3(BJ)": 0.27, "rev-vdW-DF2": 0.25, "RPBE": 0.0, "ωB97M-V on a cluster": 0.27}, {"member": "Si(100)-(2×1), with one H on each dimer atom; site 1; (*Si)₂(*SiH)Si", "note": "A path with no barrier was found. The rise from the adsorbed complex is unknown."}, {"member": "Si(110), with one H on each top Si atom; site 1; (*Si)(*SiH)₂Si", "note": "A path with no barrier was found. The rise from the adsorbed complex is unknown."}, {"member": "Si(111), with one H on each top Si atom; site 1; (*Si)₃Si", "note": "A path with no barrier was found. The rise from the adsorbed complex is unknown."}, {"member": "Si₀.₅Ge₀.₅(100)-(2×1), with one H on each dimer atom; site 1; (*Ge)₂(*SiH)Ge", "note": "Its own record lists a doubt.", "r²SCAN+rVV10": 0.23, "HSE06-D3(BJ)": 0.28, "rev-vdW-DF2": 0.23, "RPBE": 0.3}], "agreement": {"margin": 0.03, "all methods but CCSD(T) on a cluster and RPBE and ωB97M-V on a cluster": {"on_each_member's_sign": {"agree": 6, "disagree": 0}, "on_each_pair's_order": {"agree": 4, "disagree": 0, "too_close_to_tell": 11}}, "all methods": {"on_each_member's_sign": {"agree": 4, "disagree": 0, "too_close_to_tell": 2}, "on_each_pair's_order": {"agree": 0, "disagree": 7, "too_close_to_tell": 8}}, "HSE06-D3(BJ) against r²SCAN+rVV10": {"on_each_member's_sign": {"agree": 6, "disagree": 0}, "on_each_pair's_order": {"agree": 4, "disagree": 0, "too_close_to_tell": 11}, "mean_difference": 0.0533, "mean_absolute_difference_as_percent_of_the_mean_size": 21.2, "mean_absolute_difference_in_changes_between_members_as_percent_of_their_mean_size": null}, "rev-vdW-DF2 against r²SCAN+rVV10": {"on_each_member's_sign": {"agree": 6, "disagree": 0}, "on_each_pair's_order": {"agree": 4, "disagree": 0, "too_close_to_tell": 11}, "mean_difference": 0.00333, "mean_absolute_difference_as_percent_of_the_mean_size": 1.3, "mean_absolute_difference_in_changes_between_members_as_percent_of_their_mean_size": null}, "RPBE against r²SCAN+rVV10": {"on_each_member's_sign": {"agree": 4, "disagree": 0, "too_close_to_tell": 2}, "on_each_pair's_order": {"agree": 0, "disagree": 4, "too_close_to_tell": 11}, "mean_difference": -0.07, "mean_absolute_difference_as_percent_of_the_mean_size": 49.0, "mean_absolute_difference_in_changes_between_members_as_percent_of_their_mean_size": null}, "ωB97M-V on a cluster against r²SCAN+rVV10": {"on_each_member's_sign": {"agree": 3, "disagree": 0}, "on_each_pair's_order": {"agree": 0, "disagree": 0, "too_close_to_tell": 3}, "mean_difference": 0.0433, "mean_absolute_difference_as_percent_of_the_mean_size": 16.7, "mean_absolute_difference_in_changes_between_members_as_percent_of_their_mean_size": null}}}, {"quantity": "the saddle's energy from the gas, in eV", "methods_and_checks": ["Plane-wave PAW DFT on slabs in VASP 6.6.1, with no zero-point terms. A learned potential proposed the structures, r²SCAN+rVV10 converged them, and any other method is a single point on those. For five abstractions of H from silanes and germane by H or Br atoms in the gas, whose measured activation energies are 0.03 to 0.22 eV, r²SCAN+rVV10 and HSE06-D3(BJ) gave no barrier, and CCSD(T) on r²SCAN+rVV10's paths was 67% too low, so all missed our mark. These checks, and any counts of repeated searches, are from calculations in our DFT code, another code. The quickest 26 of 28 steps that were searched afresh in both codes had the same sort of outcome, though in one a search found only a part of the path. Their r²SCAN+rVV10 barriers and other energies differed by a mean 0.018 eV (under 2%), and by at most 0.05 eV but for two reaction energies (0.13 and 0.28 eV), whose searches probably found different products. The other 2 weren't compared. RPBE has no dispersion term, so can put a state that dispersion binds, as it does a large adsorbed molecule, far too high. The methods' agreement is therefore also counted without it. A value “on a cluster” is a hybrid's on the slab, corrected to the named method on a cluster that is cut from it, and so isn't independent of that hybrid's."], "members": [{"member": "4H-SiC(0001), with one H on each top Si atom; site 1; (*C)₃Si", "note": "A path with no barrier was found."}, {"member": "Ge(100)-(2×1), with one H on each dimer atom; site 1; (*Ge)₂(*GeH)Ge", "note": "Its own record lists a doubt.", "r²SCAN+rVV10": -0.31, "HSE06-D3(BJ)": -0.3, "rev-vdW-DF2": -0.32, "RPBE": 0.19, "ωB97M-V on a cluster": -0.12}, {"member": "Ge(110), with one H on each top Ge atom; site 1; (*Ge)(*GeH)₂Ge", "note": "Its own record lists a doubt.", "r²SCAN+rVV10": -0.34, "HSE06-D3(BJ)": -0.35, "rev-vdW-DF2": -0.36, "RPBE": 0.23, "ωB97M-V on a cluster": -0.2}, {"member": "Ge(111), with one H on each top Ge atom; site 1; (*Ge)₃Ge", "note": "Its own record lists a doubt.", "r²SCAN+rVV10": -0.31, "HSE06-D3(BJ)": -0.28, "rev-vdW-DF2": -0.33, "RPBE": 0.19, "ωB97M-V on a cluster": -0.1}, {"member": "Si(100)-(2×1), with one Cl on each dimer atom; site 1; (*Si)₂(*SiCl)Si", "note": "A path with no barrier was found."}, {"member": "Si(100)-(2×1), with one H on each dimer atom; site 1; (*Si)₂(*SiH)Si", "note": "A path with no barrier was found."}, {"member": "Si(110), with one H on each top Si atom; site 1; (*Si)(*SiH)₂Si", "note": "A path with no barrier was found."}, {"member": "Si(111), with one H on each top Si atom; site 1; (*Si)₃Si", "note": "A path with no barrier was found."}, {"member": "Si₀.₅Ge₀.₅(100)-(2×1), with one H on each dimer atom; site 1; (*Ge)₂(*SiH)Ge", "note": "Its own record lists a doubt.", "r²SCAN+rVV10": -0.31, "HSE06-D3(BJ)": -0.28, "rev-vdW-DF2": -0.34, "RPBE": 0.15, "ωB97M-V on a cluster": -0.09}], "agreement": {"margin": 0.03, "all methods but RPBE and ωB97M-V on a cluster": {"on_each_member's_sign": {"agree": 4, "disagree": 0}, "on_each_pair's_order": {"agree": 0, "disagree": 0, "too_close_to_tell": 6}}, "all methods": {"on_each_member's_sign": {"agree": 0, "disagree": 4}, "on_each_pair's_order": {"agree": 0, "disagree": 3, "too_close_to_tell": 3}}, "HSE06-D3(BJ) against r²SCAN+rVV10": {"on_each_member's_sign": {"agree": 4, "disagree": 0}, "on_each_pair's_order": {"agree": 0, "disagree": 0, "too_close_to_tell": 6}, "mean_difference": 0.015, "mean_absolute_difference_as_percent_of_the_mean_size": 6.3, "mean_absolute_difference_in_changes_between_members_as_percent_of_their_mean_size": null}, "rev-vdW-DF2 against r²SCAN+rVV10": {"on_each_member's_sign": {"agree": 4, "disagree": 0}, "on_each_pair's_order": {"agree": 0, "disagree": 0, "too_close_to_tell": 6}, "mean_difference": -0.02, "mean_absolute_difference_as_percent_of_the_mean_size": 6.3, "mean_absolute_difference_in_changes_between_members_as_percent_of_their_mean_size": null}, "RPBE against r²SCAN+rVV10": {"on_each_member's_sign": {"agree": 0, "disagree": 4}, "on_each_pair's_order": {"agree": 0, "disagree": 0, "too_close_to_tell": 6}, "mean_difference": 0.508, "mean_absolute_difference_as_percent_of_the_mean_size": 159.8, "mean_absolute_difference_in_changes_between_members_as_percent_of_their_mean_size": null}, "ωB97M-V on a cluster against r²SCAN+rVV10": {"on_each_member's_sign": {"agree": 4, "disagree": 0}, "on_each_pair's_order": {"agree": 0, "disagree": 0, "too_close_to_tell": 6}, "mean_difference": 0.19, "mean_absolute_difference_as_percent_of_the_mean_size": 59.8, "mean_absolute_difference_in_changes_between_members_as_percent_of_their_mean_size": null}}}, {"quantity": "the reaction energy, in eV", "methods_and_checks": ["Plane-wave PAW DFT on slabs in VASP 6.6.1, with no zero-point terms. A learned potential proposed the structures, r²SCAN+rVV10 converged them, and any other method is a single point on those. For five abstractions of H from silanes and germane by H or Br atoms in the gas, whose measured activation energies are 0.03 to 0.22 eV, r²SCAN+rVV10 and HSE06-D3(BJ) gave no barrier, and CCSD(T) on r²SCAN+rVV10's paths was 67% too low, so all missed our mark. These checks, and any counts of repeated searches, are from calculations in our DFT code, another code. The quickest 26 of 28 steps that were searched afresh in both codes had the same sort of outcome, though in one a search found only a part of the path. Their r²SCAN+rVV10 barriers and other energies differed by a mean 0.018 eV (under 2%), and by at most 0.05 eV but for two reaction energies (0.13 and 0.28 eV), whose searches probably found different products. The other 2 weren't compared. RPBE has no dispersion term, so can put a state that dispersion binds, as it does a large adsorbed molecule, far too high. The methods' agreement is therefore also counted without it. A value “on a cluster” is a hybrid's on the slab, corrected to the named method on a cluster that is cut from it, and so isn't independent of that hybrid's."], "members": [{"member": "4H-SiC(0001), with one H on each top Si atom; site 1; (*C)₃Si", "note": "Its own record lists a doubt.", "r²SCAN+rVV10": -2.04, "CCSD(T) on a cluster": -2.06, "HSE06-D3(BJ)": -2.1, "rev-vdW-DF2": -1.8, "RPBE": -1.64, "ωB97M-V on a cluster": -2.15}, {"member": "Ge(100)-(2×1), with one H on each dimer atom; site 1; (*Ge)₂(*GeH)Ge", "note": "Its own record lists a doubt.", "r²SCAN+rVV10": -0.98, "HSE06-D3(BJ)": -0.96, "rev-vdW-DF2": -0.73, "RPBE": -0.79, "ωB97M-V on a cluster": -0.83}, {"member": "Ge(110), with one H on each top Ge atom; site 1; (*Ge)(*GeH)₂Ge", "note": "Its own record lists a doubt.", "r²SCAN+rVV10": -1.0, "HSE06-D3(BJ)": -1.0, "rev-vdW-DF2": -0.74, "RPBE": -0.7, "ωB97M-V on a cluster": -0.88}, {"member": "Ge(111), with one H on each top Ge atom; site 1; (*Ge)₃Ge", "note": "Its own record lists a doubt.", "r²SCAN+rVV10": -1.03, "HSE06-D3(BJ)": -1.02, "rev-vdW-DF2": -0.8, "RPBE": -0.81, "ωB97M-V on a cluster": -0.89}, {"member": "Si(100)-(2×1), with one Cl on each dimer atom; site 1; (*Si)₂(*SiCl)Si", "note": "Its own record lists a doubt.", "r²SCAN+rVV10": -1.4, "HSE06-D3(BJ)": -1.36, "rev-vdW-DF2": -1.2, "RPBE": -1.14, "ωB97M-V on a cluster": -1.33}, {"member": "Si(100)-(2×1), with one H on each dimer atom; site 1; (*Si)₂(*SiH)Si", "note": "Its own record lists a doubt.", "r²SCAN+rVV10": -1.45, "HSE06-D3(BJ)": -1.41, "rev-vdW-DF2": -1.26, "RPBE": -1.29, "ωB97M-V on a cluster": -1.39}, {"member": "Si(110), with one H on each top Si atom; site 1; (*Si)(*SiH)₂Si", "note": "Its own record lists a doubt.", "r²SCAN+rVV10": -1.42, "HSE06-D3(BJ)": -1.39, "rev-vdW-DF2": -1.24, "RPBE": -1.16, "ωB97M-V on a cluster": -1.37}, {"member": "Si(111), with one H on each top Si atom; site 1; (*Si)₃Si", "note": "Its own record lists a doubt.", "r²SCAN+rVV10": -1.48, "HSE06-D3(BJ)": -1.43, "rev-vdW-DF2": -1.3, "RPBE": -1.28, "ωB97M-V on a cluster": -1.41}, {"member": "Si₀.₅Ge₀.₅(100)-(2×1), with one H on each dimer atom; site 1; (*Ge)₂(*SiH)Ge", "note": "Its own record lists a doubt.", "r²SCAN+rVV10": -0.99, "HSE06-D3(BJ)": -0.96, "rev-vdW-DF2": -0.77, "RPBE": -0.82, "ωB97M-V on a cluster": -0.83}], "agreement": {"margin": 0.03, "all methods but CCSD(T) on a cluster and RPBE and ωB97M-V on a cluster": {"on_each_member's_sign": {"agree": 9, "disagree": 0}, "on_each_pair's_order": {"agree": 28, "disagree": 0, "too_close_to_tell": 8}}, "all methods": {"on_each_member's_sign": {"agree": 9, "disagree": 0}, "on_each_pair's_order": {"agree": 27, "disagree": 2, "too_close_to_tell": 7}}, "HSE06-D3(BJ) against r²SCAN+rVV10": {"on_each_member's_sign": {"agree": 9, "disagree": 0}, "on_each_pair's_order": {"agree": 29, "disagree": 0, "too_close_to_tell": 7}, "mean_difference": 0.0178, "mean_absolute_difference_as_percent_of_the_mean_size": 2.4, "mean_absolute_difference_in_changes_between_members_as_percent_of_their_mean_size": 9.0}, "rev-vdW-DF2 against r²SCAN+rVV10": {"on_each_member's_sign": {"agree": 9, "disagree": 0}, "on_each_pair's_order": {"agree": 28, "disagree": 0, "too_close_to_tell": 8}, "mean_difference": 0.217, "mean_absolute_difference_as_percent_of_the_mean_size": 16.5, "mean_absolute_difference_in_changes_between_members_as_percent_of_their_mean_size": 9.4}, "RPBE against r²SCAN+rVV10": {"on_each_member's_sign": {"agree": 9, "disagree": 0}, "on_each_pair's_order": {"agree": 27, "disagree": 0, "too_close_to_tell": 9}, "mean_difference": 0.24, "mean_absolute_difference_as_percent_of_the_mean_size": 18.3, "mean_absolute_difference_in_changes_between_members_as_percent_of_their_mean_size": 22.1}, "ωB97M-V on a cluster against r²SCAN+rVV10": {"on_each_member's_sign": {"agree": 9, "disagree": 0}, "on_each_pair's_order": {"agree": 29, "disagree": 0, "too_close_to_tell": 7}, "mean_difference": 0.0789, "mean_absolute_difference_as_percent_of_the_mean_size": 7.9, "mean_absolute_difference_in_changes_between_members_as_percent_of_their_mean_size": 22.7}}}, {"quantity": "the adsorption energy, in eV", "methods_and_checks": ["Plane-wave PAW DFT on slabs in VASP 6.6.1, with no zero-point terms. A learned potential proposed the structures, r²SCAN+rVV10 converged them, and any other method is a single point on those. For five abstractions of H from silanes and germane by H or Br atoms in the gas, whose measured activation energies are 0.03 to 0.22 eV, r²SCAN+rVV10 and HSE06-D3(BJ) gave no barrier, and CCSD(T) on r²SCAN+rVV10's paths was 67% too low, so all missed our mark. These checks, and any counts of repeated searches, are from calculations in our DFT code, another code. The quickest 26 of 28 steps that were searched afresh in both codes had the same sort of outcome, though in one a search found only a part of the path. Their r²SCAN+rVV10 barriers and other energies differed by a mean 0.018 eV (under 2%), and by at most 0.05 eV but for two reaction energies (0.13 and 0.28 eV), whose searches probably found different products. The other 2 weren't compared. RPBE has no dispersion term, so can put a state that dispersion binds, as it does a large adsorbed molecule, far too high. The methods' agreement is therefore also counted without it. A value “on a cluster” is a hybrid's on the slab, corrected to the named method on a cluster that is cut from it, and so isn't independent of that hybrid's."], "members": [{"member": "Ge(100)-(2×1), with one H on each dimer atom; site 1; (*Ge)₂(*GeH)Ge", "note": "Its own record lists a doubt.", "r²SCAN+rVV10": -0.38, "HSE06-D3(BJ)": -0.48, "rev-vdW-DF2": -0.38, "RPBE": 0.32}, {"member": "Ge(110), with one H on each top Ge atom; site 1; (*Ge)(*GeH)₂Ge", "note": "Its own record lists a doubt.", "r²SCAN+rVV10": -0.34, "HSE06-D3(BJ)": -0.4, "rev-vdW-DF2": -0.35, "RPBE": 0.18, "ωB97M-V on a cluster": -0.32}, {"member": "Ge(111), with one H on each top Ge atom; site 1; (*Ge)₃Ge", "note": "Its own record lists a doubt.", "r²SCAN+rVV10": -0.39, "HSE06-D3(BJ)": -0.48, "rev-vdW-DF2": -0.4, "RPBE": 0.24}, {"member": "Si(100)-(2×1), with one H on each dimer atom; site 1; (*Si)₂(*SiH)Si", "note": "Its own record lists a doubt.", "r²SCAN+rVV10": -0.36, "HSE06-D3(BJ)": -0.46, "rev-vdW-DF2": -0.39, "RPBE": 0.26, "ωB97M-V on a cluster": -0.42}, {"member": "Si(110), with one H on each top Si atom; site 1; (*Si)(*SiH)₂Si", "note": "Its own record lists a doubt.", "r²SCAN+rVV10": -0.35, "HSE06-D3(BJ)": -0.42, "rev-vdW-DF2": -0.36, "RPBE": 0.2, "ωB97M-V on a cluster": -0.4}, {"member": "Si(111), with one H on each top Si atom; site 1; (*Si)₃Si", "note": "Its own record lists a doubt.", "r²SCAN+rVV10": -0.38, "HSE06-D3(BJ)": -0.48, "rev-vdW-DF2": -0.41, "RPBE": 0.24, "ωB97M-V on a cluster": -0.44}, {"member": "Si₀.₅Ge₀.₅(100)-(2×1), with one H on each dimer atom; site 1; (*Ge)₂(*SiH)Ge", "note": "Its own record lists a doubt.", "r²SCAN+rVV10": -0.37, "HSE06-D3(BJ)": -0.46, "rev-vdW-DF2": -0.38, "RPBE": 0.3}], "agreement": {"margin": 0.03, "all methods but RPBE and ωB97M-V on a cluster": {"on_each_member's_sign": {"agree": 7, "disagree": 0}, "on_each_pair's_order": {"agree": 3, "disagree": 0, "too_close_to_tell": 18}}, "all methods": {"on_each_member's_sign": {"agree": 0, "disagree": 7}, "on_each_pair's_order": {"agree": 0, "disagree": 10, "too_close_to_tell": 11}}, "HSE06-D3(BJ) against r²SCAN+rVV10": {"on_each_member's_sign": {"agree": 7, "disagree": 0}, "on_each_pair's_order": {"agree": 4, "disagree": 0, "too_close_to_tell": 17}, "mean_difference": -0.0871, "mean_absolute_difference_as_percent_of_the_mean_size": 23.7, "mean_absolute_difference_in_changes_between_members_as_percent_of_their_mean_size": null}, "rev-vdW-DF2 against r²SCAN+rVV10": {"on_each_member's_sign": {"agree": 7, "disagree": 0}, "on_each_pair's_order": {"agree": 3, "disagree": 0, "too_close_to_tell": 18}, "mean_difference": -0.0143, "mean_absolute_difference_as_percent_of_the_mean_size": 3.9, "mean_absolute_difference_in_changes_between_members_as_percent_of_their_mean_size": null}, "RPBE against r²SCAN+rVV10": {"on_each_member's_sign": {"agree": 0, "disagree": 7}, "on_each_pair's_order": {"agree": 0, "disagree": 4, "too_close_to_tell": 17}, "mean_difference": 0.616, "mean_absolute_difference_as_percent_of_the_mean_size": 167.7, "mean_absolute_difference_in_changes_between_members_as_percent_of_their_mean_size": null}, "ωB97M-V on a cluster against r²SCAN+rVV10": {"on_each_member's_sign": {"agree": 4, "disagree": 0}, "on_each_pair's_order": {"agree": 1, "disagree": 0, "too_close_to_tell": 5}, "mean_difference": -0.0375, "mean_absolute_difference_as_percent_of_the_mean_size": 13.3, "mean_absolute_difference_in_changes_between_members_as_percent_of_their_mean_size": null}}}]}